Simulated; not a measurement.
{"series": "Ni(CH3CH(CH3)NCHCHNC(CH3)CH3)(iPr-dad)* (iPr-dad is 1,4-diisopropyl-1,4-diazabutadiene, C8H16N2), on the clean faces of conductors", "what_changes": "the face", "about": "These values are gathered from the members' own records, and the series may have further members that aren't given here. A pair of members is compared in the methods that have both. The methods disagree on it if two put it in opposite orders, each by more than any stated margin, and it's otherwise too close to tell if one is within that margin. Signs are counted likewise. A percentage is null where the mean size is within the margin. Agreement between methods doesn't show that they're right.", "quantities": [{"quantity": "the energy of Ni(solid) + 16 CH4(g) + 4 NH3(g) → Ni(CH3CH(CH3)NCHCHNC(CH3)CH3)(iPr-dad)* + 22.5 H2(g), in eV", "methods_and_checks": ["Plane-wave PAW DFT. rev-vdW-DF2 made the structures and vibrations, from starts that learned potentials proposed, and r²SCAN+rVV10, optB88-vdW and RPBE are single points on those structures. optB88-vdW is close kin to rev-vdW-DF2, so their agreement shows little, and RPBE has no dispersion, so it binds large fragments too weakly. A star marks what is adsorbed. Each fragment is alone in its cell on a clean face, where a film that grows is crowded and rough. Energies are electronic, with no zero-point energy unless they say so. Against 9 binding energies of H, O and small molecules on Ru, Rh and Ir, derived from measurements, the mean absolute error was 0.33 eV (29% of the mean size) in rev-vdW-DF2, 0.49 (43%) in r²SCAN+rVV10, 0.33 (29%) in optB88-vdW and 0.29 (25%) in RPBE. In rev-vdW-DF2, all of them were too strong. RPBE's error is mostly that of NH₃ and two alkanes, which it binds too weakly or not at all. In rev-vdW-DF2, 7 differences between them of over 0.2 eV (0.61 on average) were 25% off, and 100% had the right sign. So rev-vdW-DF2 missed our pass mark (0.2 eV and 25%, with differences under 50% off and 85% right in sign). Trends between faces are barely tested. No measured case had a halogen, a precursor or a large ligand, or was on Mo or a compound. In all 26 whole reactions that were checked against tabulated enthalpies (of metal halides, carbonyls and RuO₄), all four methods put the way from the gaseous precursor to the film too far uphill, by a mean 1.6 to 1.9 eV a molecule (47% to 57% of the mean size). Their spread doesn't show this error, and how it's shared among the steps is unknown."], "members": [{"member": "Ni(111)", "note": "It changes the cell's moment by -2.1 μB in rev-vdW-DF2, but by +0.2 in r²SCAN+rVV10, so their magnetic states may differ. ", "rev-vdW-DF2": 12.45, "r²SCAN+rVV10": 13.82, "optB88-vdW": 12.14, "RPBE": 20.44}, {"member": "NiAl(110)", "rev-vdW-DF2": 13.81, "r²SCAN+rVV10": 15.61, "optB88-vdW": 13.39, "RPBE": 20.88}, {"member": "NiSi(010)", "note": "In DFT 1 of its 4 starts didn't stay whole, and the lowest of those became Ni(iPr-dad)* + CH3CH(CH3)NCHCHNC(CH3)CH3*, so this minimum may be a high and short-lived one, whose energy is no guide to how strongly the face binds it. ", "rev-vdW-DF2": 12.01, "r²SCAN+rVV10": 13.53, "optB88-vdW": 11.66, "RPBE": 19.67}, {"member": "NiSi(111)", "rev-vdW-DF2": 11.97, "r²SCAN+rVV10": 13.71, "optB88-vdW": 11.49, "RPBE": 18.69}], "agreement": {"margin": 0.05, "all methods but RPBE": {"on_each_member's_sign": {"agree": 4, "disagree": 0}, "on_each_pair's_order": {"agree": 5, "disagree": 1}}, "all methods": {"on_each_member's_sign": {"agree": 4, "disagree": 0}, "on_each_pair's_order": {"agree": 5, "disagree": 1}}, "r²SCAN+rVV10 against rev-vdW-DF2": {"on_each_member's_sign": {"agree": 4, "disagree": 0}, "on_each_pair's_order": {"agree": 5, "disagree": 0, "too_close_to_tell": 1}, "mean_difference": 1.61, "mean_absolute_difference_as_percent_of_the_mean_size": 12.8, "mean_absolute_difference_in_changes_between_members_as_percent_of_their_mean_size": 25.3}, "optB88-vdW against rev-vdW-DF2": {"on_each_member's_sign": {"agree": 4, "disagree": 0}, "on_each_pair's_order": {"agree": 5, "disagree": 0, "too_close_to_tell": 1}, "mean_difference": -0.39, "mean_absolute_difference_as_percent_of_the_mean_size": 3.1, "mean_absolute_difference_in_changes_between_members_as_percent_of_their_mean_size": 9.7}, "RPBE against rev-vdW-DF2": {"on_each_member's_sign": {"agree": 4, "disagree": 0}, "on_each_pair's_order": {"agree": 5, "disagree": 0, "too_close_to_tell": 1}, "mean_difference": 7.36, "mean_absolute_difference_as_percent_of_the_mean_size": 58.6, "mean_absolute_difference_in_changes_between_members_as_percent_of_their_mean_size": 73.8}}}]}